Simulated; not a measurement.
{"formula": "Y2Au2Bi", "space_group": "P4/mbm", "property": "relaxed structure and formation energy", "method": {"name": "r²SCAN+rVV10", "program": "dft"}, "notes": ["A learned potential took the relaxation's first steps, and DFT finished it. No distortion of lower symmetry was looked for, except any that an order of spins or orbitals brings, so the crystal may be unstable against one.", "The values with spin–orbit coupling rest on a further run, with no atom moved. All the others leave it out.", "The hull is built from a list of measured and predicted phases of these elements, in the same method. Most of those were relaxed by a learned potential and then loosely by DFT, which in a few left the potential's cell as it was.", "In our tests the cohesive energies of 22 transition metals missed by 0.4 eV per atom on average, and a compound carries its elements' errors in proportion.", "Without spin–orbit coupling, which lowers free atoms of Tl, Pb, Bi and Po, the cohesive energy is too high.", "The states at the Fermi level are averaged over about 0.1 eV.", "The formation energy is relative to hcp Y (ferromagnetic in r²SCAN+rVV10, unlike the real metal; the moments lower that metal by about 40 meV per Y atom), fcc Au and rhombohedral Bi.", "Our list of phases has no other structure of this formula, so none was compared."], "structure": {"cell": {"a": 7.794, "c": 3.97}, "sites": [["Y", "4g", 0.1692, 0.6692, 0], ["Au", "4h", 0.374, 0.874, 0.5], ["Bi", "2b", 0, 0, 0.5]], "relaxed_in": "r²SCAN+rVV10", "before_relaxation": {"source": "a calculated one from the Alexandria database", "space_group": "P4/mbm", "cell": {"a": 7.961, "c": 3.949}, "sites": [["Y", "4g", 0.1684, 0.6684, 0], ["Au", "4h", 0.3738, 0.8738, 0.5], ["Bi", "2b", 0, 0, 0.5]]}}, "values": {"formation_energy_eV_per_atom": -0.884, "energy_above_hull_meV_per_atom": 117, "cohesive_energy_eV_per_atom": 4.66, "band_gap_eV": 0.0, "states_at_fermi_level_per_eV_per_atom": 0.44, "unenhanced_sommerfeld_coefficient_mJ_per_K2_per_mol_of_atoms": 1.04, "density_g_per_cm3": 10.75, "volume_Å3_per_atom": 24.12, "magnetic_order": "none", "formation_energy_with_spin_orbit_eV_per_atom": -0.889, "band_gap_with_spin_orbit_eV": 0.0, "states_at_fermi_level_with_spin_orbit_per_eV_per_atom": 0.42, "dimensions_of_bonding": 3, "is_polar": false, "nearest_neighbours_Å": {"Au–Au": 2.78, "Y–Au": 3.01, "Au–Bi": 3.08}, "neighbours": {"Y": "6 Au (2 at 3.01 and 4 at 3.06 Å) and 4 Bi at 3.51 Å", "Au": "1 Au at 2.78 Å, 6 Y (2 at 3.01 and 4 at 3.06 Å) and 2 Bi at 3.08 Å", "Bi": "4 Au at 3.08 Å and 8 Y at 3.51 Å"}, "shortest_distances_of_other_pairs_Å": {"Y–Y": 3.73, "Bi–Bi": 3.97}, "lowest_mixture_of_other_formulas": [{"formula": "YAu2", "space_group": "I4/mmm", "share_of_atoms": 0.6, "formation_energy_eV_per_atom": -0.907, "structure_is_from": "the Materials Project"}, {"formula": "YBi", "space_group": "Fm-3m", "share_of_atoms": 0.4, "formation_energy_eV_per_atom": -1.141, "structure_is_from": "the Materials Project"}], "energy_above_that_mixture_meV_per_atom": 117}, "notes_on_the_results": {"notes": ["No lower state came from starting with parallel or opposed spins."], "on_the_method": {"known_error": "On compounds with a large volume per atom in our tests, it missed measured formation enthalpies by 0.06 eV per atom and volumes by 1.7% on average. Its competing phases and elements may have used any of our builds. Put on one zero, their energies agreed within 0.13 meV per atom in nine of ten, but about one magnetic run in fifty ended in another state."}}, "run_times": {"relaxation_and_ground_state": ["The learned potential PET-MAD, first guess at the structure, which DFT may not use (10 atoms): 10 s on 4 vCPUs (AMD EPYC).", "r²SCAN+rVV10 single point, 7 runs (10 atoms): from 6 s (160 k-points, light settings) to 22 s (160 k-points, spin-polarised, light settings) on 4 vCPUs, summing to 98 s.", "r²SCAN+rVV10 single point, 5 runs (spin-polarised, light settings): from 10 s (10 atoms, 160 k-points) to 34 s (20 atoms, 96 k-points) on 16 vCPUs, summing to 83 s.", "r²SCAN+rVV10 relaxation, 2 runs (10 atoms, 5 steps): 10 s (160 k-points) and 15 s (400 k-points) on 16 vCPUs.", "r²SCAN+rVV10 single point with band energies (10 atoms, 180 k-points, bands at 118 k-points): 9 s on 16 vCPUs (AMD EPYC).", "r²SCAN+rVV10 single point with density of states (10 atoms, 108 k-points, 864-point k-mesh for the density of states): 10 s on 16 vCPUs (AMD EPYC).", "r²SCAN+rVV10+SOC single point with density of states (10 atoms, 108 k-points, 864-point k-mesh for the density of states): 23 s on 16 vCPUs (AMD EPYC).", "Together these used 47 vCPU-minutes."]}}